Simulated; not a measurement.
{"formula": "LaZn3As3", "space_group": "R-3", "property": "orbital make-up of the electronic states", "method": {"name": "r²SCAN, with Löwdin's projections of the states", "program": "our DFT code", "known_error": "In our tests on 61 crystals, our DFT code and VASP agreed within 0.05 eV on a centre and 1 point on a share nine times in ten, but another choice of orbitals often changes a share by 10 to 60% of itself, and typically moves a centre by 0.1 eV, or by 0.3 for an early metal's d and 0.7 for a metal's p."}, "notes": ["Our DFT code projects the states on free atoms' orbitals, made orthogonal by Löwdin's method, and our own script averages over energy, so counts and shares are approximate.", "A shell's centre is the mean energy of the middle 80% of its filled states, over all its element's atoms, and its marks are the means around their 10% and 90% points. Its count includes its share of the bonds, so a formally empty shell has one too.", "In our tests against measurement (in arXiv:1505.05245 and arXiv:2007.11150), r²SCAN put the d states of Zn and Cd 1.6 to 3.2 eV too high.", "Energies are from the valence-band top, and states are counted down to −12 eV, or −17 for La 5d, Zn 3d, As 4s and As 4p. A shell may have gaps between its marks, so its centre is a mean and needn't be a level. Weight in a distant band can pull a mark far out, and the centre too.", "The shares of the highest filled and the lowest empty state are means over any states that are degenerate with them. Those within 0.3 eV can differ, since a flatter band nearby can outweigh that state.", "The rest of the states lies in shells that aren't named, such as most elements' outer s, or in no orbital, as between the atoms. Most metals' empty p shells aren't projected on, so their neighbours' counts and shares take in part of that weight.", "The d shell of La is wide enough to take in part of the neighbours' states, so its weight in the filled states can be too high.", "The f shell of La is empty in the free atom, so its count is mixed in from other states, and its weight in the filled states depends much on the projection.", "r²SCAN puts the empty f levels of La too low, so their share of the lowest empty states can be too high."], "values": {"filled_shells": {"La 5d": {"electrons_per_atom": 2.0, "centre_eV": null, "lower_mark_eV": null, "upper_mark_eV": -1.1}, "La 4f": {"electrons_per_atom": 0.2, "centre_eV": -1.51, "lower_mark_eV": -5.0, "upper_mark_eV": -0.4}, "Zn 3d": {"electrons_per_atom": 10.0, "centre_eV": -7.27, "lower_mark_eV": -7.5, "upper_mark_eV": -7.0}, "As 4s": {"electrons_per_atom": 1.7, "centre_eV": -10.78, "lower_mark_eV": -11.6, "upper_mark_eV": -6.4}, "As 4p": {"electrons_per_atom": 4.3, "centre_eV": -2.58, "lower_mark_eV": -5.4, "upper_mark_eV": -0.9}}, "shares_within_0.3_eV_of_the_valence_band_top_percent": {"As 4p": 79, "La 4f": 9, "La 5d": 4, "Zn 3d": 4, "the rest": 4}, "shares_within_0.3_eV_of_the_conduction_band_bottom_percent": {"La 5d": 59, "As 4p": 12, "La 4f": 4, "As 4s": 2, "Zn 3d": 1, "the rest": 22}, "shares_of_the_highest_filled_state_percent": {"As 4p": 81, "La 4f": 12, "Zn 3d": 4, "La 5d": 1, "the rest": 2}, "shares_of_the_lowest_empty_state_percent": {"La 5d": 78, "As 4p": 6, "La 4f": 2, "Zn 3d": 1, "the rest": 13}}, "structure": {"cell": {"a": 7.203, "c": 21.233}, "sites": [["La", "6c", 0, 0, 0.1663], ["Zn", "18f", 0.0019, 0.3317, 0.9566], ["As", "18f", 0.0029, 0.3371, 0.079]], "relaxed_in": "r²SCAN", "starting_structure": "a guess, made by putting other elements into another crystal's structure, and relaxing or resizing it with learned potentials"}, "ground_state": {"method": "r²SCAN", "program": "our DFT code", "energy_above_hull_meV_per_atom": 0, "magnetic_order": "none"}, "notes_on_the_results": {"notes": ["Part of La 5d lies far down, among the s bands, which pull its lower mark down to −10.0 eV, and can pull its centre too, which comes out at −3.32 eV, so neither is given as a value.", "The remaining notes are on the crystal's structure and ground state.", "At its size, the gap in r²SCAN is typically 20 to 40% too narrow, by our tests, and can be under half the real one."]}, "run_times": {"this_property": ["Our DFT code, r²SCAN single point with density of states (14 atoms, 5×5×5 k-mesh, 10×10×10 k-mesh for the density of states): 45 s on 16 vCPUs (AMD EPYC)."]}}